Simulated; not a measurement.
{"formula": "Au8AlSn2", "space_group": "C2/m", "property": "optical response and colour of a metal", "method": {"name": "r²SCAN", "program": "dft", "known_error": "In our tests on 21 metals, its reflectance near 633 nm missed the measured one by 4 percentage points in the median, but by 19 to 28 in copper, TiN and AuAl₂, and in an earlier test by 38 in VN."}, "notes": ["The spectrum is that of independent particles, without local fields or spin–orbit coupling. The free electrons' damping isn't calculated, but taken as 0.1 eV. The transitions between bands are smeared by 0.1 eV, and their lifetimes, which would smooth peaks and dips, are left out.", "A reflectance is a flat surface's at normal incidence, and the colour is that of its mirror reflection in daylight. They and ε are means over polarisations. The film is free-standing and has that mean ε, and the sunlight is AM1.5G. The sphere is far smaller than the wavelength, and a value for a range is a mean over photon energy.", "r²SCAN puts the filled d bands of Au too high, so any transitions from them begin too low, in a true metal by some tenths of an eV.", "The lowest plasmon is taken as the first energy at which ε₁ rises through zero with an ε₂ under 2, or under 5 if that zero is sharp. The strongest peak of energy loss can lie far higher. Over 8 eV ε₁ often grazes zero, so the plasmon can be many eV wide, and another zero could have counted. Its energy hasn't been tested against measurement."], "structure": {"cell": {"a": 14.149, "b": 4.23, "c": 7.366, "beta": 100.13}, "sites": [["Au", "4i", 0.1249, 0, 0.7839], ["Au", "4i", 0.1515, 0, 0.2882], ["Au", "4i", 0.3156, 0, 0.9551], ["Au", "4i", 0.4899, 0, 0.7824], ["Al", "2a", 0, 0, 0], ["Sn", "4i", 0.3461, 0, 0.4503]], "relaxed_in": "r²SCAN", "starting_structure": "a calculated one from the Alexandria database"}, "values": {"unscreened_plasma_energy_of_free_electrons_eV": 6.22, "least_unscreened_plasma_energy_over_polarisations_eV": 5.41, "polarisation_of_plasmon_and_onset": "in the direction in which the crystal conducts best", "lowest_plasmon_eV": 10.46, "interband_onset_eV": null, "reflectance_percent": {"450 nm": 70, "550 nm": 76, "633 nm": 75, "650 nm": 75}, "permittivity_at_633_nm": {"ε1": -18, "ε2": 19}, "interband_ε2": {"0.5 eV": 120, "0.75 eV": 73, "1 eV": 47, "1.25 eV": 34, "1.5 eV": 25, "2 eV": 18, "3 eV": 7.4, "5 eV": 4.6}, "plasmonic_quality_−ε1/ε2_at_633_nm": 0.96, "colour_CIELAB": {"L*": 90, "a*": -2, "b*": 4, "C*": 5}, "sunlight_absorbed_by_an_opaque_piece_percent": 23, "daylight_through_a_10_nm_film_percent": 23, "width_of_hyperbolic_range_eV": 0.0, "absorption_of_a_small_sphere_in_water_um2_per_um3": {"400 to 700 nm": 16, "700 to 1350 nm": 2.6}, "mean_interband_ε2_from_800_to_2500_nm": 54}, "ground_state": {"method": "r²SCAN", "program": "dft", "energy_above_hull_meV_per_atom": 63, "magnetic_order": "none"}, "notes_on_the_results": {"notes": ["The free electrons' plasma energy is 6.22 eV (6.8 along b, 6.3 at 15° from c and 5.4 at 25° from a). The plasmon is given for light polarised in the direction in which the crystal conducts best. With the transitions between bands, the lowest plasmon lies at 10.46 eV, where that polarisation's ε₁ rises through zero and ε₂, with the free electrons' part, is 2.0.", "For light polarised in the direction in which the crystal conducts best, the ε₂ of the transitions between bands is already over 1 at 0.3 eV, the lowest energy that is looked at, so no onset is given. A clear window, in which it stays under 1 just above the plasmon, is looked for only where the plasmon lies under 5 eV.", "At 633 nm, by axis, ε is −22 + 16i at 24° from c, −21 + 15i along b and −10 + 26i at 34° from a. Depending on the polarisation, the reflectance runs from 66 to 80%, a contrast of 14 points.", "The absorption of a small sphere of it in water has no strong, clear peak between 0.5 and 5 eV, but rises to 100 μm² per μm³ by 5 eV. The sphere's plasmon needs ε₁ near −3.5 and a small ε₂."]}, "run_times": {"this_property": ["r²SCAN single point with independent-particle optics (11 atoms, 270 k-points, 158 bands, k·p interpolation between the k-points): 42 s on 16 vCPUs (AMD EPYC)."]}}